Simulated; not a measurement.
{"formula": "LuTiO3I", "space_group": "C2/m", "property": "one free layer's structure and bands, and the energy to peel it off the crystal", "method": {"name": "r²SCAN+rVV10, with HSE06 for the gap that is marked so", "program": "dft", "known_error": "In our tests its exfoliation energies lay within the wide scatter of measurements for three crystals and 35% under the one measurement for a fourth, the gaps of 11 monolayers were on average a fifth narrower than tunnelling spectra give on a substrate (which itself narrows them), and the ionisation energies of three dichalcogenides were within 0.15 eV of the usual values on a substrate, so that with the narrow gaps their affinities came out 0.4 to 0.6 eV too large, while wide-gap BN's ionisation energy was 1.5 eV too small. Those tests were all without HSE06."}, "notes": ["Here k is in the reciprocal vectors of the layer's cell.", "The layer's other figures leave out spin–orbit coupling.", "The shortest contact between the crystal's layers is I–I.", "The layer was relaxed with about 14 Å of vacuum between its images, keeping its symmetry, and wasn't tested for distortions or unstable vibrations. Its cell is converged to about 0.3% by its stress, with any steps made between relaxations in fixed cells.", "The space group and the ground state are the bulk crystal's, as are the sizes of the errors in the later notes, though their warnings about the method hold for the layer too.", "The remaining notes are on the crystal's structure and ground state.", "The gap in r²SCAN+rVV10 is typically 20 to 30% too narrow, by our tests.", "With spin–orbit coupling a gap in r²SCAN+rVV10 is usually too narrow, so it needn't be nearer the real one than the gap without."], "caution": "Some of these results are doubtful; see the notes after them.", "values": {"exfoliation_energy_meV_per_Å2": 13.3, "exfoliation_energy_meV_per_atom": 20, "layer_band_gap_eV": 1.96, "layer_gap_is_direct": null, "layer_least_direct_gap_eV": 2.06, "layer_least_direct_gap_at": "Γ", "layer_band_gap_hse06_eV": 2.84, "layer_band_gap_with_spin_orbit_eV": 1.88, "layer_ionisation_energy_eV": 6.38, "layer_electron_affinity_eV": 4.42, "layer_magnetic_order": "none", "layer_thickness_between_outermost_nuclei_Å": 8.81, "layer_strain_when_freed_percent": {"least": -0.3, "greatest": 0.0}, "layer_spacing_in_the_crystal_Å": 11.96, "shortest_contact_between_layers_Å": 4.17}, "structure": {"free_layer": {"layer_group_in_its_standard_setting": "c2/m11", "cell": {"a": 3.897, "b": 5.117, "gamma": 112.39}, "columns": ["element", "x", "y", "height_Å"], "atoms": [["Lu", 0.8087, 0.6175, -2.754], ["Lu", 0.1913, 0.3825, 2.754], ["Ti", 0.142, 0.284, -0.667], ["Ti", 0.858, 0.716, 0.667], ["O", 0.2297, 0.4594, -2.317], ["O", 0.9571, 0.9142, -1.185], ["O", 0.6845, 0.3691, -0.62], ["O", 0.3155, 0.6309, 0.62], ["O", 0.0429, 0.0858, 1.185], ["O", 0.7703, 0.5406, 2.317], ["I", 0.5041, 0.0081, -4.405], ["I", 0.4959, 0.9919, 4.405]], "relaxed_in": "r²SCAN+rVV10"}, "bulk_crystal": {"cell": {"a": 9.49, "b": 3.897, "c": 12.275, "beta": 103}, "sites": [["Lu", "4i", 0.2585, 0, 0.2298], ["Ti", "4i", 0.1255, 0, 0.9445], ["O", "4i", 0.0717, 0, 0.0989], ["O", "4i", 0.1732, 0, 0.8066], ["O", "4i", 0.3303, 0, 0.0517], ["I", "4i", 0.3989, 0, 0.6344]], "relaxed_in": "r²SCAN+rVV10", "starting_structure": "a calculated one, made by putting other elements into a structure from the Materials Project or the Crystallography Open Database and relaxing it with the learned potential PET-OMat"}}, "ground_state": {"method": "r²SCAN+rVV10", "program": "dft", "energy_above_hull_meV_per_atom": 19, "magnetic_order": "none"}, "notes_on_the_results": {"notes": ["The layer's gap comes out indirect, with its valence top at Γ and its conduction bottom at k = (0, 0.5), but by under 0.1 eV, too little for the method to settle.", "In HSE06, by the DFT code, at the same positions and without spin–orbit coupling, the layer's gap is 2.84 eV, indirect by 0.13 eV. The crystal's gap in HSE06 is 2.83 eV.", "In the DFT code's r²SCAN+rVV10, the layer's gap is 1.88 eV with spin–orbit coupling and 1.96 eV without."]}, "run_times": {"this_property": ["r²SCAN+rVV10 single point, 8 runs (12 atoms): from 5 s (25 k-points, cell with vacuum) to 47 s (108 k-points) on 4 vCPUs, summing to 2.9 min.", "r²SCAN+rVV10 single point (12 atoms, 108 k-points): 14 s on 16 vCPUs (Intel Xeon).", "r²SCAN+rVV10 relaxation in a fixed cell, 4 runs (12 atoms, 36 k-points, cell with vacuum): from 5 s (4 steps) to 8 s (6 steps) on 16 vCPUs, summing to 26 s.", "r²SCAN+rVV10 single point with band energies, 4 runs (12 atoms, cell with vacuum): from 6 s (24 k-points, bands at 70 k-points) to 11 s (24 k-points, bands at 22 k-points) on 16 vCPUs, summing to 38 s.", "HSE06 single point with band energies, 2 runs (12 atoms, bands at 2 k-points): 12 s (54 k-points) and 64 s (27 k-points, cell with vacuum) on 16 vCPUs.", "r²SCAN+rVV10+SOC single point with band energies (12 atoms, 25 k-points, bands at 12 k-points, cell with vacuum): 7 s on 16 vCPUs (AMD EPYC).", "Together these used 55 vCPU-minutes."]}}